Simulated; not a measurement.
{"formula": "Ti2IrAu", "space_group": "P4/mmm", "property": "magnetic ground state among collinear orders", "method": {"name": "r²SCAN", "program": "dft", "known_error": "On metals with no moment on V to Ni or in an f shell in our tests, it told rightly whether a magnet has a net moment or is an antiferromagnet in 4 of 7, gave moments to 7 of 18 that have no magnetic order, and made weak magnets' moments several times too large. Its competing phases and elements may have used any of our builds. Put on one zero, their energies agreed within 0.13 meV per atom in nine of ten, but about one magnetic run in fifty ended in another state."}, "notes": ["The moments are spins alone, and a site's is that within a sphere whose radius is about 0.4 of its atom's shortest bond.", "The values with spin–orbit coupling rest on a further run, with no atom moved and the spins started along c. All the others leave it out.", "r²SCAN can give a metal moments that are too large, or that the real one lacks, and can choose the wrong order."], "caution": "Some of these results are doubtful; see the notes after them.", "structure": {"cell": {"a": 2.911, "c": 7.5}, "sites": [["Ti", "2g", 0, 0, 0.2309], ["Ir", "1c", 0.5, 0.5, 0], ["Au", "1d", 0.5, 0.5, 0.5]], "relaxed_in": "r²SCAN", "starting_structure": "a calculated one from the Alexandria database"}, "values": {"magnetic_order": "antiferromagnetic", "kind_of_order_is_decided_in_this_method": true, "net_moment_μB_per_formula_unit": 0.0, "site_moments_μB": {"Ti": [0.54, -0.54], "Au": [0.03, -0.03]}, "with_spin_orbit": {"sizes_of_spin_moments_μB": {"Ti": 0.53}}, "without_it_on_the_same_k_points": {"sizes_of_spin_moments_μB": {"Ti": 0.54}}, "list_of_orders": [{"order": "the ground state's order (spins opposed in none of the Ti–Ti pairs at 2.90 Å, all at 3.48 Å and none at 4.06 Å)", "energy_meV_per_magnetic_atom": -15.8}, {"order": "spins opposed in none of the Ti–Ti pairs at 2.90 Å, all at 3.48 Å and all at 4.06 Å", "energy_meV_per_magnetic_atom": -14.9}, {"order": "parallel spins", "energy_meV_per_magnetic_atom": 0}, {"order": "spins opposed in none of the Ti–Ti pairs at 2.90 Å, none at 3.48 Å and all at 4.06 Å", "energy_meV_per_magnetic_atom": 1.1}]}, "ground_state": {"method": "r²SCAN", "program": "dft", "energy_above_hull_meV_per_atom": 32}, "notes_on_the_results": {"notes": ["By their coarse meshes of k-points, the list's energies can be several meV off.", "Spins are parallel out to 2.91 Å, and opposed in all of the Ti–Ti pairs at 3.46 Å and in none at 4.04 Å. The spins form (001) layers 3.5 to 4.0 Å apart, two up and two down.", "This is the lowest state found from 13 collinear starts. The list's distances and energies, per Ti, are from rougher runs with fewer k-points, on the structure relaxed from parallel spins. With the two compared states relaxed and with the full k-points, this state lies 16.8 meV per Ti below parallel spins. The list leaves out further states, from +10.8 up."]}}